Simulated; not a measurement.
{"formula": "NbNiGa", "space_group": "P6_3/mmc", "property": "relaxed structure and formation energy", "method": {"name": "r²SCAN", "program": "dft", "known_error": "On alloys and other crystals with few anions or none in our tests, it missed measured formation enthalpies by 0.05 eV per atom and volumes by 1.5% on average. Its competing phases and elements may have used any of our builds. Put on one zero, their energies agreed within 0.13 meV per atom in nine of ten, but about one magnetic run in fifty ended in another state."}, "notes": ["A learned potential took the relaxation's first steps, and DFT finished it. No distortion of lower symmetry was looked for, except any that an order of spins or orbitals brings, so the crystal may be unstable against one.", "The hull is built from a list of measured and predicted phases of these elements, in the same method. Most of those were relaxed by a learned potential and then loosely by DFT, which in a few left the potential's cell as it was.", "In our tests the cohesive energies of 22 transition metals missed by 0.4 eV per atom on average, and a compound carries its elements' errors in proportion.", "The states at the Fermi level are averaged over about 0.1 eV.", "The formation energy is relative to bcc Nb, ferromagnetic fcc Ni and α-Ga."], "structure": {"cell": {"a": 4.204, "c": 5.555}, "sites": [["Nb", "2a", 0, 0, 0], ["Ni", "2c", "1/3", "2/3", 0.25], ["Ga", "2d", "1/3", "2/3", 0.75]], "relaxed_in": "r²SCAN", "before_relaxation": {"source": "a calculated one from the Alexandria database", "space_group": "P6_3/mmc", "cell": {"a": 4.244, "c": 5.609}, "sites": [["Nb", "2a", 0, 0, 0], ["Ni", "2c", "1/3", "2/3", 0.25], ["Ga", "2d", "1/3", "2/3", 0.75]]}}, "values": {"formation_energy_eV_per_atom": -0.362, "energy_above_hull_meV_per_atom": 75, "cohesive_energy_eV_per_atom": 5.0, "band_gap_eV": 0.0, "states_at_fermi_level_per_eV_per_atom": 0.81, "unenhanced_sommerfeld_coefficient_mJ_per_K2_per_mol_of_atoms": 1.92, "density_g_per_cm3": 8.64, "volume_Å3_per_atom": 14.17, "magnetic_order": "none", "dimensions_of_bonding": 3, "is_polar": false, "nearest_neighbours_Å": {"Ni–Ga": 2.43, "Nb–Nb": 2.78}, "neighbours": {"Nb": "2 Nb at 2.78 Å, 6 Ni at 2.80 Å and 6 Ga at 2.80 Å", "Ni": "5 Ga (3 at 2.43 and 2 at 2.78 Å) and 6 Nb at 2.80 Å", "Ga": "5 Ni (3 at 2.43 and 2 at 2.78 Å) and 6 Nb at 2.80 Å"}, "shortest_distances_of_other_pairs_Å": {"Ni–Ni": 3.69, "Ga–Ga": 3.69}, "lowest_mixture_of_other_formulas": [{"formula": "Ni2NbGa", "space_group": "P6_3/mmc", "share_of_atoms": 0.593, "formation_energy_eV_per_atom": -0.4, "structure_is_from": "Alexandria"}, {"formula": "Nb2NiGa3", "space_group": "P6_3/mmc", "share_of_atoms": 0.222, "formation_energy_eV_per_atom": -0.478, "structure_is_from": "Alexandria"}, {"formula": "Nb3Ga2", "space_group": "P4/mbm", "share_of_atoms": 0.185, "formation_energy_eV_per_atom": -0.449, "structure_is_from": "the Materials Project"}], "energy_above_that_mixture_meV_per_atom": 64}, "notes_on_the_results": {"notes": ["The crystal lies 75 meV per atom above another structure of this formula, one from Alexandria in space group F-43m. That structure has a formation energy of −0.438 eV per atom and 15.5 Å³ per atom, and is listed with 3 atoms in its primitive cell. On its own mesh of k-points, that structure's gap is 0.5 eV in r²SCAN (a full calculation, which looks between those k-points, may find it up to 1 eV narrower, or closed).", "No lower state came from starting with parallel or opposed spins."]}, "run_times": {"relaxation_and_ground_state": ["The learned potential PET-OMat, first guess at the structure, which DFT may not use (6 atoms): 8 s on 4 vCPUs (Intel Xeon).", "r²SCAN single point, 9 runs (6 atoms): from 9 s (135 k-points, spin-polarised) to 22 s (700 k-points, spin-polarised, light settings) on 4 vCPUs (Intel Xeon), summing to 2.0 min.", "r²SCAN single point, 4 runs (12 atoms, spin-polarised, light settings): from 6 s (400 k-points) to 31 s (432 k-points) on 16 vCPUs, summing to 59 s.", "r²SCAN relaxation (6 atoms, 567 k-points, 5 steps): 17 s on 4 vCPUs (Intel Xeon).", "r²SCAN single point with band energies (6 atoms, 700 k-points, bands at 218 k-points): 15 s on 4 vCPUs (Intel Xeon).", "Together these used 26 vCPU-minutes."]}}